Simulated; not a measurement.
{"formula": "BaCu", "space_group": "Pnma", "property": "plasma frequency and Fermi velocity", "method": {"name": "r²SCAN", "program": "The DFT code and BoltzTraP2 26.3.1", "known_error": "In our tests on 28 metals, its plasma frequencies missed the measured ones by 13% in the median and were mostly too high, most of all in the magnets Fe and FeSn, at 1.7 and 2.6 times the measured."}, "notes": ["BoltzTraP2 interpolated the bands from 328 irreducible k-points. The sums over the Fermi surface are at 300 K, without spin–orbit coupling. The plasma frequency is Drude's, unscreened. All electrons are taken to have one mean free path λ, which isn't calculated. Correlations that make electrons heavier are left out.", "These are the figures of the magnetic order that is given, and can change much with that order."], "caution": "The crystal's structure or ground state is in some doubt; see the notes after the results.", "structure": {"cell": {"a": 8.336, "b": 4.436, "c": 7.672}, "sites": [["Ba", "4c", 0.1934, 0.25, 0.1862], ["Cu", "4c", 0.0165, 0.25, 0.5612]], "relaxed_in": "r²SCAN", "starting_structure": "a guess, made by putting other elements into another crystal's structure, and relaxing or resizing it with learned potentials"}, "values": {"plasma_frequency_eV": 2.07, "rms_fermi_velocity_1e5_m_per_s": 3.79, "resistivity_times_mean_free_path_1e-16_ohm_m2": 49.3, "lowest_plasma_frequency_eV": 1.9, "highest_plasma_frequency_eV": 2.38, "resistivity_times_mean_free_path_along_best_axis_1e-16_ohm_m2": 43.2, "resistivity_times_mean_free_path_along_worst_axis_1e-16_ohm_m2": 53.3}, "ground_state": {"method": "r²SCAN", "program": "dft", "energy_above_hull_meV_per_atom": null, "magnetic_order": "antiferromagnetic"}, "notes_on_the_results": {"notes": ["The plasma frequency is 2.38 eV along b, 1.90 along c and 1.90 along a, with a root mean square of 2.07. On their own k-mesh, these sums have 0.41 states per eV and atom at the Fermi level.", "The resistivity times λ is 43.2 × 10⁻¹⁶ Ω m² along b, 52.9 along c and 53.3 along a, with a harmonic mean of 49.3.", "The remaining notes are on the crystal's structure and ground state.", "The crystal's relaxation moved far from the starting structure.", "The spin density's absolute value adds up to 0.25 μB per formula unit, and the moments within atomic spheres, without their signs, to 0.01. Before it's relaxed, this state lies 1.7 meV per atom below the one without spin, and 1.7 on a finer k-mesh. Another pattern of the spins is too close in energy to rank, so the pattern is in doubt, and with it the bands near the Fermi level. DFT often gives a metal weak moments that the real one lacks, so this one's may not be real.", "The energy above the hull has no value, since the competing phases weren't searched for spins that no one atom holds, which could lower them too. Another structure of this formula, one from the Materials Project in space group P6_3/mmc, lies 46 meV per atom below the crystal's state without spin."]}, "run_times": {"this_property": ["r²SCAN single point with band energies, 5 runs (8 atoms, 360 k-points, spin-polarised): from 5.2 min (bands at 320 k-points) to 11 min (bands at 60 k-points) on 4 vCPUs (Intel Xeon), summing to 38 min.", "BoltzTraP2, band interpolation and Boltzmann transport, 3 runs (8 atoms): from 6 s (8 bands, 60 irreducible k-points) to 7 s (10 bands, 144 irreducible k-points) on 4 vCPUs, summing to 19 s.", "Together these used 2.6 vCPU-hours."]}}